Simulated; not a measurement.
{"property": "adsorption energy", "adsorbate": "SiH2(NMe2)2", "adsorbate_name": "bis(dimethylamino)silane", "adsorbate_formula": "C4H14N2Si", "surface": "bare NiAl(110)", "series": ["Adsorption of the dimethylaminosilanes on bare NiAl(110), changing the number of amino groups", "Adsorption of the disubstituted silanes, SiH2X2, on bare NiAl(110), changing the group X", "Adsorption of SiH2(NMe2)2 on bare silicides and aluminides, changing the compound"], "definition": "The energy of the slab with one adsorbate, less those of the relaxed clean slab and the free adsorbate, so that a negative one means binding. It has no zero-point, thermal or spin–orbit term.", "method": "Plane-wave PAW DFT, with a dipole correction and Gaussian smearing of 0.2 eV, extrapolated to none. r²SCAN+rVV10 relaxed the slabs at a cutoff of 570 eV with a shifted 2×2 mesh, and their energies are single points with a Γ-centred 3×3 mesh. rev-vdW-DF2 and vdW-DF2 each relaxed the lowest structure and its references again, with no search of its own (so a looser form may be lower in it) and with the slab scaled to its own lattice, at 510 eV (570 for vdW-DF2). The free adsorbate is in a box, at Γ with 0.01 eV of smearing, relaxed from a conformer that the learned potential OrbMol chose. The DFT code's cutoffs are the middle of a smooth edge, and its single points have its search for lower electronic states. The slab's runs have no spin.", "slab": "The slab was cut from the bulk crystal, with 4 atomic layers. The lowest 2 are held at the bulk's places. Its cell has 32 Ni and 32 Al, and one adsorbate on one side, which is 1.08 per nm².", "search": "The learned potential PET-MAD with D3 and another learned potential proposed poses from 240 starts and 48 further moves. DFT took a few steps in 10 trials, and went on to relax 3. The search was for the whole molecule, and didn't look for its reactions, whose products may lie much lower. Starts were put in contact, so a barrier may lie between the gas and a structure here.", "known_errors": "Against 16 measured energies of NH₃ and small organic molecules on Cu, Ag, Au and Pt, r²SCAN+rVV10 failed our check. It missed them by 0.22 eV on average (31% of their mean), always binding too strongly, and changes between like cases by 0.22 eV (42%). The other methods' errors in the energies were 11% in rev-vdW-DF2, 34% in vdW-DF2 and 55% in RPBE (4 cases). None of those adsorbates had Si. Against the RPA on its own structures, on Cu, Ru, Mo and TiN, r²SCAN+rVV10 bound molecules more strongly by 0.42 eV on average (44%, in 38 cases), and atoms and radicals by 0.45 eV (12%, in 17). rev-vdW-DF2 did so by 21% and 13%. In 70 random cases, two searches that were at least as thorough as this one differed by over 0.05 eV in five (by up to 1.2 eV, or about 50%), and in a sixth only one of them found a minimum with the molecule whole. So a lower structure is missed in a few per cent or more. In 25 cases, 1.3 to 2 times the area moved the energy by 0.02 eV on average (1%), and 0.19 at most. On ten metallic faces two more held layers moved CO's and O's energies by 0.06 eV on average (2%), and by 0.13 at most.", "adsorption_energy_eV": {"r²SCAN+rVV10": -2.17, "rev-vdW-DF2": -1.84, "vdW-DF2": -0.44}, "agreement": "The 3 functionals agree on the sign. They span 1.73 eV, or 80% of r²SCAN+rVV10's value.", "log10_of_the_desorption_rate_per_s": {"about": "Only an estimate, which takes the binding energy for the barrier. Its prefactor of 1e16 per second is assumed, and could be off by two or three powers of ten. Each 0.1 eV of error in the energy is about another, and r²SCAN+rVV10 mostly binds too strongly, so the true rate is probably higher, and may lie outside the range. A reaction may come first.", "150 °C": {"r²SCAN+rVV10": -10, "range_over_the_functionals": [-10, 11]}, "300 °C": {"r²SCAN+rVV10": -3, "range_over_the_functionals": [-3, 12]}}, "in_r²SCAN+rVV10": {"geometry": {"about": "A bond here is a distance within 0.4 Å of the sum of two covalent radii, or 0.3 Å with H.", "binding": "Its Si is bonded to 2 Ni of the surface; 2 of its H are each bonded to 1 Ni of the surface; 1 of its N is bonded to 1 Al of the surface.", "bonds_to_the_surface": {"adsorbate Si (which had bonds to 2 H and 2 N) to surface Ni": {"ang": [2.27, 2.27], "bond_index_ICOBI": [0.26, 0.26]}, "adsorbate H (which had bonds to 1 Si) to surface Ni": {"ang": [1.54, 1.55], "bond_index_ICOBI": [0.22, 0.22]}, "adsorbate N (which had bonds to 2 C and 1 Si) to surface Al": {"ang": [2.16], "bond_index_ICOBI": [0.37]}}, "height_of_its_lowest_Si_over_the_outermost_Al_and_Ni_ang": 1.84, "its_most_changed_bonds_free_and_adsorbed_ang": {"Si–H": [[1.492, 1.709], [1.492, 1.707]], "Si–N": [[1.712, 1.823], [1.712, 1.719]], "C–N": [[1.446, 1.475], [1.448, 1.475], [1.446, 1.453], [1.448, 1.453]]}, "angles_free_and_adsorbed_deg": {"at its bonded N": [[113.4, 121.3, 123.8], [107.2, 117.4, 117.4]]}, "largest_move_in_the_slab_but_for_H_ang": {"Al": 0.23}, "shortest_distance_to_its_periodic_images_ang": 3.75}, "parts_of_the_energy_eV": {"straining_the_slab": 0.49, "straining_the_adsorbate": 1.74, "between_its_periodic_images_without_the_slab": -0.02, "joining_the_two_in_those_shapes": -4.38}, "rVV10's_term_within_the_whole_eV": -0.65, "bader_charges_e": {"net_on_the_adsorbate's_atoms": -0.36, "at_its_closest_bonds_before_and_after": {"adsorbate Si (which had bonds to 2 H and 2 N)": [3.02, 2.31], "adsorbate H (which had bonds to 1 Si)": [-0.72, -0.51], "surface Ni": [-1.81, -1.4], "adsorbate N (which had bonds to 2 C and 1 Si)": [-1.54, -1.59]}}, "dipole_of_the_free_adsorbate_debye": 0.91, "work_function_clean_and_covered_eV": [4.87, 3.33], "d_band_centre_of_the_clean_site_from_the_fermi_level_eV": {"Ni": -1.65}, "other_relaxed_structures": [{"binding": "2 of its N are each bonded to 1 Al of the surface.", "closest_bonds": ["adsorbate N (which had bonds to 2 C and 1 Si) to surface Al, 2.24 Å", "adsorbate N (which had bonds to 2 C and 1 Si) to surface Al, 2.24 Å"], "energy_from_the_same_zero_eV": -1.18}, {"binding": "It is split into C4H13N2Si (bonded to the surface's Al and Ni) and H (bonded to the surface's Ni). Within the adsorbate 1 Si–H bond opened.", "energy_from_the_same_zero_eV": -1.88}], "structure": {"about": "In Å, from the slab's nearest atom, with z along the outward normal.", "cell_ang": [[11.43, 0.0, 0.0], [-5.715, 8.082, 0.0], [0.0, 0.0, 27.0]], "adsorbate": ["Si 1.43 -0.03 1.76", "H 3.12 -0.08 1.52", "H -0.26 -0.02 1.52", "C 2.66 1.73 3.56", "N 1.45 1.15 3.00", "C 0.25 1.76 3.56", "H 3.55 1.27 3.12", "H 2.70 2.81 3.36", "H 2.70 1.57 4.65", "H 0.24 2.84 3.36", "H -0.65 1.33 3.12", "H 0.21 1.62 4.65", "C 2.59 -2.28 3.02", "N 1.41 -1.78 2.29", "C 0.22 -2.25 3.01", "H 2.61 -3.37 2.97", "H 3.51 -1.90 2.58", "H 2.55 -1.96 4.07", "H -0.70 -1.86 2.56", "H 0.26 -1.93 4.06", "H 0.17 -3.34 2.96"], "nearest_atoms_of_the_slab": ["Ni 0.00 0.00 0.00", "Ni 2.86 -0.02 0.00", "Al 1.43 -2.20 0.17", "Al -1.47 -2.06 -0.07", "Al 4.33 -2.07 -0.06", "Al 1.43 2.10 -0.06", "Al -1.47 2.02 -0.03", "Al 4.32 2.02 -0.04", "Ni -2.90 -0.03 -0.20", "Ni 5.76 -0.02 -0.20", "Ni -0.03 -4.09 -0.21", "Ni 2.88 -4.08 -0.21", "Ni -0.01 4.02 -0.19", "Ni 2.88 4.02 -0.19", "Al 4.28 -0.03 -2.07", "Al -1.42 -0.03 -2.07", "Al 1.43 -0.02 -2.06"]}}, "as_the_other_functionals_relaxed_it": {"rev-vdW-DF2": {"lattice_longer_by_percent": 0.8, "bond_from_its_Si_to_Ni_ang": 2.29}, "vdW-DF2": {"lattice_longer_by_percent": 2.8, "bond_from_its_Si_to_Ni_ang": 2.37}}, "orbital_levels_from_the_vacuum_eV": {"about": "An empty level within 1.2 eV of the vacuum is left out.", "r²SCAN+rVV10": {"free_adsorbate": {"highest_filled": -5.19}}}, "runs_below": "They are those on the slab with its adsorbate, and any that ran out of memory. The references' had like inputs, and are left out with their warnings. The first steps were stopped after six on purpose, which the DFT code can call a failure.", "run_times": ["relaxations with a learned potential, and not DFT (85 atoms): 54 s on one shared H100.", "search for poses with the learned potential PET-MAD-S 1.6.0 and D3 (85 atoms): 731 s on 16 vCPUs (Intel Xeon).", "r²SCAN+rVV10 first steps from several poses in the DFT code, 3 runs (85 atoms): 406 to 1,746 s each on 8 vCPUs (AMD EPYC, Intel Xeon).", "r²SCAN+rVV10 relaxation, 2 runs (85 atoms): 135 to 683 s each on 8 vCPUs (AMD EPYC, Intel Xeon).", "r²SCAN+rVV10 single point, 3 runs (85 atoms): 246 to 733 s each on 8 vCPUs (AMD EPYC, Intel Xeon).", "rev-vdW-DF2 relaxation (85 atoms): 1,728 s on 8 vCPUs (Intel Xeon).", "rev-vdW-DF2 single point (85 atoms): 193 s on 8 vCPUs (Intel Xeon).", "vdW-DF2 relaxation (85 atoms): 137 s on 8 vCPUs (AMD EPYC).", "vdW-DF2 single point (85 atoms): 83 s on 8 vCPUs (AMD EPYC)."]}